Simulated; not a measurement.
{"formula": "La3NpO7", "space_group": "P-1", "property": "band gap", "method": {"name": "HSE06, without phonons or spin–orbit coupling", "program": "dft", "known_error": "We have no test on such magnets, and in our tests on four magnetic dioxides of actinides HSE06 missed the measured gap by 0.3 eV on average."}, "notes": ["Spin–orbit coupling, which is left out, splits a partly filled f shell, and may change this gap markedly.", "Coordinates of k are in the reciprocal axes of the conventional cell.", "The remaining notes are on the crystal's structure and ground state.", "A partly filled 5f shell has several states in r²SCAN, and a calculation can end in one that is up to 0.1 eV per atom above the lowest, with another gap and another ranking of the magnetic orders.", "The ground state's moments on neptunium are the spins alone, without the orbital moments that spin–orbit coupling brings. The real moments on neptunium, and their order, may be quite different, or they may vanish.", "r²SCAN puts the filled 5f levels of neptunium too high and the empty ones too low, so the real gap may be much wider than r²SCAN's, as it was by 1.5 to 2 eV in our tests of three dioxides.", "r²SCAN can choose the wrong magnetic order, or give one to a crystal that really has none."], "caution": "The crystal's structure or ground state is in some doubt; see the notes after the results.", "structure": {"cell": {"a": 6.821, "b": 6.837, "c": 8.097, "alpha": 89.67, "beta": 72.98, "gamma": 81.49}, "sites": [["La", "2i", 0.002, 0.5379, 0.2506], ["La", "2i", 0.4669, 0.2686, 0.378], ["La", "2i", 0.494, 0.2529, 0.8851], ["Np", "1a", 0, 0, 0], ["Np", "1b", 0, 0, 0.5], ["O", "2i", 0.0637, 0.2793, 0.0169], ["O", "2i", 0.0805, 0.2937, 0.453], ["O", "2i", 0.0941, 0.8787, 0.2245], ["O", "2i", 0.3095, 0.9294, 0.4675], ["O", "2i", 0.3454, 0.9362, 0.8837], ["O", "2i", 0.3627, 0.4479, 0.1513], ["O", "2i", 0.3618, 0.4362, 0.6675]], "relaxed_in": "r²SCAN", "starting_structure": "a guess, made by putting other elements into another crystal's structure, and relaxing or resizing it with learned potentials"}, "values": {"band_gap_eV": 3.19, "gap_type": "direct", "valence_top_at": "zone-boundary point k = (0, 0.5, 0)", "conduction_bottom_at": "zone-boundary point k = (0, 0.5, 0)", "least_direct_gap_eV": 3.19, "band_gap_with_spin_orbit_eV": null}, "ground_state": {"method": "r²SCAN", "program": "dft", "energy_above_hull_meV_per_atom": 0, "band_gap_eV": 1.1, "band_gap_with_spin_orbit_eV": 1.02, "magnetic_order": "ferromagnetic", "kind_of_order_is_decided_in_this_method": false}, "notes_on_the_results": {"notes": ["Both edges belong to the majority spin.", "The conduction bands are as low at the zone-boundary point k = (0.5, 0.5, 0), to within 0.01 eV.", "HSE06 with spin–orbit coupling isn't set up here for magnets. The change that the coupling makes in r²SCAN would leave a gap of 3.10 eV, but what it does to this partly filled shell there needn't hold in HSE06.", "The remaining notes are on the crystal's structure and ground state.", "The magnetic order is undecided, since the lowest states are too close to rank with confidence.", "The gap depends on the order: in r²SCAN and on the same k-points, another state, with opposed spins and no net moment, has a gap that is 0.08 eV wider."]}, "run_times": {"this_property": ["HSE06 single point with band energies, 2 runs (22 atoms, 3×3×3 k-mesh, bands at 7 k-points, spin-polarised): 18 to 31 min each on 16 vCPUs.", "PBEsol+U single point, 2 runs (22 atoms, 12 k-points, spin-polarised): 49 to 91 s each on 4 vCPUs (Intel Xeon).", "PBEsol+U search for the lowest filling of the orbitals (22 atoms, 12 k-points, spin-polarised, light settings): 4.1 min on 4 vCPUs (Intel Xeon).", "Together these used 13 vCPU-hours."]}}